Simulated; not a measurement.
{"formula": "LuWO4", "space_group": "I4_1/a", "property": "magnetic ordering temperature, exchange couplings and magnons", "method": {"name": "r²SCAN+U (U = 3 eV on W) fit to collinear orders' energies, with a classical Monte Carlo", "program": "The DFT code and UppASD 6.0.2", "known_error": "On oxides and fluorides with a U it was mostly too low, and came within a quarter of the measured ordering temperature for 7 of 9 in our first test but only 1 of 11 in a second, where it gave 0.1 to 2 times the measured one, and it was far too high for a ferromagnetic iodide."}, "notes": ["These values belong to the calculated collinear order, which may well not be the real one, and another order would have others.", "The couplings are from the energies of collinear orders, with the relaxed crystal held. 12 runs were made, in cells of up to 24 atoms. The k-meshes have 40 to 75 points.", "The model leaves out anisotropy, which can hold a collinear order against a small gain.", "The Curie–Weiss temperature is much rougher than an ordering temperature, and can have the wrong sign where couplings compete.", "A coupling's neighbours are the number of such pairs that an atom of its first site has, on average.", "With the same couplings, quantum spins S would have mean-field and Curie–Weiss temperatures (S + 1)/S times as large as these classical ones.", "With a U the couplings and magnons may still be too strong. Classical spins order too low, which can hide that in the temperature.", "The values leave out spin–orbit coupling.", "The remaining notes are on the crystal's structure and ground state.", "The gap in r²SCAN+U may be too narrow, but a U on Mo or W can also open a gap in a crystal that is really a metal.", "The magnetic orders were compared without spin–orbit coupling, which is strong on W, and can change which is lowest.", "r²SCAN+U can choose the wrong magnetic order, or give one to a crystal that really has none.", "A U can give moments to a compound with one d electron that really has none, as it does the metal SrVO₃, and VO₂, whose ions really pair."], "caution": "Some of these results are doubtful; see the notes after them.", "structure": {"origin_choice": 2, "cell": {"a": 5.154, "c": 10.831}, "sites": [["Lu", "4a", 0, 0.25, 0.125], ["W", "4b", 0, 0.25, 0.625], ["O", "16f", 0.1808, 0.0095, 0.2913]], "relaxed_in": "r²SCAN+U (U = 3 eV on W)", "starting_structure": "a calculated one from the Alexandria database"}, "values": {"neel_temperature_K": null, "mean_field_temperature_K": null, "curie_weiss_temperature_K": -5.4, "model_keeps_the_order": false, "magnon_bandwidth_meV": null, "mean_spins_with_what_they_induce_μB": {"W": 1.0}, "chief_couplings": [{"pair": "W–W", "distance_Å": 3.74, "neighbours": 4, "spins": "25% opposed", "J_meV": 0.24}, {"pair": "W–W", "distance_Å": 5.15, "neighbours": 4, "spins": "half opposed", "J_meV": -0.06}, {"pair": "W–W", "distance_Å": 6.37, "neighbours": 4, "spins": "75% opposed", "J_meV": -0.18}, {"pair": "W–W", "distance_Å": 6.53, "neighbours": 8, "spins": "half opposed", "J_meV": 0.01}, {"pair": "W–W", "distance_Å": 7.29, "neighbours": 4, "spins": "opposed", "J_meV": -0.37}]}, "ground_state": {"method": "r²SCAN+U", "program": "dft", "energy_above_hull_meV_per_atom": 38, "magnetic_order": "antiferromagnetic"}, "notes_on_the_results": {"notes": ["They are fitted to E = −Σ J e·e over pairs of unit vectors, so a positive J favours parallel spins. There are 5 couplings, out to 7.3 Å, which take in those of longer bonds. The fit has no separate term for one bond within that reach. The fit misses the energies by 0.00 meV per spin, where those energies span 2.1 meV per spin.", "All of one atom's couplings add up to: W +2.30 meV. In such a sum each counts as positive where it favours this order. In the model, parallel spins lie 1.9 meV per spin above this order, with the structure held.", "Cooled in UppASD, the model ends in a spiral or canted state, 0.02 meV per spin below this order. That gain is 1.7% of the cooled state's energy. In that state the W–W pairs at 3.74 Å that are parallel in this order have a mean cosine of +0.33, and the W–W pairs at 3.74 Å that are opposed in this order have a mean cosine of +1.00.", "In a classical Monte Carlo (UppASD) the cooled state orders at 5.5 K, against 9.0 K in mean field. Since that state isn't the collinear order that was calculated, neither of its temperatures is given as a value.", "The remaining notes are on the crystal's structure and ground state.", "Another structure of this formula, one from the Materials Project in space group P2/c, lies 29 meV per atom below the crystal."]}, "run_times": {"this_property": ["r²SCAN+U single point, 10 runs (24 atoms, spin-polarised): from 10 s (45 k-points) to 31 s (40 k-points) on 16 vCPUs, summing to 2.7 min.", "r²SCAN+U single point, 2 runs (12 atoms, 75 k-points, spin-polarised): 14 to 16 s each on 4 vCPUs (AMD EPYC).", "UppASD, classical Heisenberg Monte Carlo temperature scan with the model's ground state (4 spins and 48 couplings per cell, supercells of some thousands of spins): 80 s on 16 vCPUs (AMD EPYC).", "Together these used 67 vCPU-minutes."]}}